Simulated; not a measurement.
{"formula": "Tl3Bi(AsO4)2", "space_group": "P-3m1", "property": "band gap", "method": {"name": "HSE06, without phonons or spin–orbit coupling, but for the values that name the coupling", "program": "dft", "known_error": "In our tests on 56 compounds of Tl, Pb or Bi, HSE06 without spin–orbit coupling missed the measured gap by 0.5 eV on average, and was usually too wide."}, "notes": ["The change that spin–orbit coupling makes to the gap is from HSE06 made self-consistent with it.", "In our tests on 16 gaps under 4 eV, HSE06 with the coupling was 0.2 eV narrower than measured on average, and it can be 1 eV narrower in an ionic crystal."], "values": {"band_gap_eV": 3.76, "gap_type": "indirect", "valence_top_at": "L", "conduction_bottom_at": "Γ", "least_direct_gap_eV": 4.07, "least_direct_gap_at": "L", "band_gap_with_spin_orbit_eV": 3.23, "least_direct_gap_with_spin_orbit_eV": 3.7}, "structure": {"cell": {"a": 5.971, "c": 7.891}, "sites": [["Tl", "1a", 0, 0, 0], ["Tl", "2d", "1/3", "2/3", 0.2774], ["Bi", "1b", 0, 0, 0.5], ["As", "2d", "1/3", "2/3", 0.7561], ["O", "2d", "1/3", "2/3", 0.9664], ["O", "6i", 0.1781, 0.8219, 0.6823]], "relaxed_in": "r²SCAN", "starting_structure": "a calculated one from the Alexandria database"}, "ground_state": {"method": "r²SCAN", "program": "dft", "energy_above_hull_meV_per_atom": 58, "band_gap_eV": 3.11, "band_gap_with_spin_orbit_eV": 2.61, "magnetic_order": "none"}, "run_times": {"this_property": ["HSE06 single point with band energies, 2 runs (14 atoms): 8 s (18 k-points, bands at 1 k-point) and 43 s (36 k-points, bands at 4 k-points) on 16 vCPUs.", "HSE06+SOC single point with band energies (14 atoms, 18 k-points, bands at 1 k-point): 43 s on 16 vCPUs (AMD EPYC).", "Together these used 25 vCPU-minutes."]}}